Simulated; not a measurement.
{"formula": "TiRhCuGa", "space_group": "F-43m", "property": "Bader charges", "method": {"name": "r²SCAN, with Bader's analysis of the density", "program": "our DFT code", "known_error": "In our tests on over 100 crystals, our DFT code's and VASP's mean charges of an element differed by 0.01 e in the median, and by about 0.3 e at most, in perchlorates, where our DFT code's match a calculation with all the electrons."}, "notes": ["A Bader charge is not an oxidation state: in a salt it's usually smaller, and in an alloy it also counts how the atoms share the space.", "Our own script averages the atoms' charges, and gives any maximum of the density on a bond between two like atoms of a non-metal or metalloid to those atoms.", "Electrons between the atoms, as in an electride, count as an atom's unless the density has a maximum there."], "values": {"mean_charges_e": {"Ti": 1.45, "Rh": -1.28, "Cu": -0.32, "Ga": 0.15}, "mean_basin_volumes_Å3": {"Ti": 9.6, "Rh": 19.1, "Cu": 13.2, "Ga": 13.3}}, "structure": {"cell": {"a": 6.043}, "sites": [["Ti", "4a", 0, 0, 0], ["Rh", "4c", 0.25, 0.25, 0.25], ["Cu", "4d", 0.75, 0.75, 0.75], ["Ga", "4b", 0.5, 0.5, 0.5]], "relaxed_in": "r²SCAN", "starting_structure": "a calculated one from the Open Quantum Materials Database"}, "ground_state": {"method": "r²SCAN", "program": "our DFT code", "energy_above_hull_meV_per_atom": 60, "magnetic_order": "none"}, "run_times": {"this_property": ["Our DFT code, r²SCAN single point with Bader charges (4 atoms, 16×16×16 k-mesh): 31 s on 4 vCPUs (Intel Xeon)."]}}